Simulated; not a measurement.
{"formula": "ZrFeAl2", "space_group": "P2_1/m", "property": "Bader charges", "method": {"name": "r²SCAN, with Bader's analysis of the density", "program": "our DFT code", "known_error": "In our tests on over 100 crystals, our DFT code's and VASP's mean charges of an element differed by 0.01 e in the median, and by about 0.3 e at most, in perchlorates, where our DFT code's match a calculation with all the electrons."}, "notes": ["A Bader charge is not an oxidation state: in a salt it's usually smaller, and in an alloy it also counts how the atoms share the space.", "Our own script averages the atoms' charges, and gives any maximum of the density on a bond between two like atoms of a non-metal or metalloid to those atoms.", "Electrons between the atoms, as in an electride, count as an atom's unless the density has a maximum there.", "The remaining notes are on the crystal's structure and ground state.", "r²SCAN puts the magnetic metals Cr, Fe and Co too low in energy beside many of their compounds, so one that has been made can seem unstable, most of all where that element is among its competing phases.", "r²SCAN can give a metal moments that are too large, or that the real one lacks, and can choose the wrong order."], "values": {"mean_charges_e": {"Zr": 1.36, "Fe": -2.49, "Al": 0.57}, "mean_basin_volumes_Å3": {"Zr": 15.5, "Fe": 23.6, "Al": 12.9}}, "structure": {"cell": {"a": 4.155, "b": 6.445, "c": 5.201, "beta": 111.16}, "sites": [["Zr", "2e", 0.0623, 0.25, 0.1476], ["Fe", "2e", 0.8323, 0.25, 0.5884], ["Al", "4f", 0.3862, 0.051, 0.7247]], "relaxed_in": "r²SCAN", "starting_structure": "a calculated one from the Alexandria database"}, "ground_state": {"method": "r²SCAN", "program": "our DFT code", "energy_above_hull_meV_per_atom": 86, "magnetic_order": "antiferromagnetic"}, "run_times": {"this_property": ["Our DFT code, r²SCAN single point with Bader charges (16 atoms, 350 k-points, spin-polarised): 48 s on 16 vCPUs (AMD EPYC)."]}}